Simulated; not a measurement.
{"formula": "Y2PTe", "space_group": "R3m", "property": "Bader charges", "method": {"name": "r²SCAN+rVV10, with Bader's analysis of the density", "program": "our DFT code", "known_error": "In our tests on over 100 crystals, our DFT code's and VASP's mean charges of an element differed by 0.01 e in the median, and by about 0.3 e at most, in perchlorates, where our DFT code's match a calculation with all the electrons."}, "notes": ["Sites are numbered by element in the order of the structure's list, and are given only where an element's atoms differ by 0.05 e or more.", "A Bader charge is not an oxidation state: in a salt it's usually smaller, and in an alloy it also counts how the atoms share the space.", "Our own script averages the atoms' charges, and gives any maximum of the density on a bond between two like atoms of a non-metal or metalloid to those atoms.", "Electrons between the atoms, as in an electride, count as an atom's unless the density has a maximum there.", "The values leave out spin–orbit coupling."], "caution": "The crystal's structure or ground state is in some doubt; see the notes after the results.", "structure": {"cell": {"a": 4.065, "c": 21.635}, "sites": [["Y", "3a", 0, 0, 0], ["Y", "3a", 0, 0, 0.1936], ["P", "3a", 0, 0, 0.5948], ["Te", "3a", 0, 0, 0.7641]], "relaxed_in": "r²SCAN+rVV10", "starting_structure": "a calculated one from the Alexandria database"}, "values": {"mean_charges_e": {"Y": 1.73, "P": -2.08, "Te": -1.38}, "charges_of_unlike_sites_e": {"Y1": 1.7, "Y2": 1.76}, "mean_basin_volumes_Å3": {"Y": 16.3, "P": 31.4, "Te": 39.1}}, "ground_state": {"method": "r²SCAN+rVV10", "program": "our DFT code", "energy_above_hull_meV_per_atom": 56, "magnetic_order": "none"}, "notes_on_the_results": {"notes": ["The remaining notes are on the crystal's structure and ground state.", "The crystal lies 56 meV per atom above another structure of this formula, one built by analogy with a form of Y₂CTe, in space group P6_3/mmc."]}, "run_times": {"this_property": ["Our DFT code, r²SCAN+rVV10 single point with Bader charges (4 atoms, 2,048 k-points): 38 s on 4 vCPUs (Intel Xeon)."]}}